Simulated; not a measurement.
{"molecule": "TaF3", "what": "How tantalum trifluoride ionises, takes up an electron and breaks into ions, in the gas", "formula": "F3Ta", "about": "Each species is calculated as one molecule in vacuum, in its lowest form found. Molecules are chosen to fill series, and some have never been made.", "series": ["The ions of MF3, in the gas", "The ions of TaF2X, in the gas", "The ions of TaX3, in the gas", "The ions of TaHₙF3, in the gas", "The ions of TaH₃₋ₙFₙ, in the gas", "The ions of TaFₙ, in the gas", "The ions of TaF3Clₙ, in the gas", "The ions of TaF₃₋ₙClₙ, in the gas", "The ions of TaF₃₋ₙ(NH2)ₙ, in the gas", "The ions of TaF₃₋ₙ(OH)ₙ, in the gas", "Ions by the loss of F from MF3, in the gas", "Ions by the loss of F from TaF2X, in the gas", "Ions by the loss of X from TaF2X, in the gas", "Ions by the loss of X from TaX3, in the gas", "Ions by the loss of F from TaHₙF3, in the gas", "Ions by the loss of F from TaH₃₋ₙFₙ, in the gas", "Ions by the loss of F from TaFₙ, in the gas", "Ions by the loss of F from TaF3Clₙ, in the gas", "Ions by the loss of F from TaF₃₋ₙClₙ, in the gas"], "method": {"program": "PySCF 2.15.1, with density fitting. Our own code converges most of its orbitals, by direct minimisation, moves the atoms, and does some of its sums in a faster order.", "structures": "Relaxed in ωB97X-D3(BJ) and def2-TZVP (def2-SVP on C and H past 12 atoms), with core potentials beyond Kr, and with diffuse s and p functions for an anion. Differences of its forces gave the harmonic vibrations. Hirshfeld's charges and spins rest on spherical, spin-restricted Hartree–Fock atoms in their ground configurations, with fractional fillings.", "search": "A neutral's shapes, conformers and spins were searched with the learned potential OrbMol-v2, and then with DFT. Each ion was relaxed in its likely spins, first in def2-SVP, from the neutral's structure, from forms that the potential proposed and, with up to 8 atoms, from stretched and bent ones. It's the lowest form that any start reached, even if its bonds changed. Other isomers weren't searched for, and may lie lower.", "energies": "Differences of single points on those structures, with all electrons and scalar relativity (X2C), in x2c-TZVPPall with diffuse s, p and d functions (on H, x2c-TZVPall with a diffuse s). Each electronic state is the lowest found in ωB97X-D3(BJ), and the other methods start from it. Open shells are unrestricted, and so is a singlet where that was found to lower it. The main method is ωB97M-V, whose VV10 term is added after convergence, and B2GP-PLYP is a double hybrid. Each species has the spin that is lowest in ωB97M-V, unless all three other functionals put another lower. PBE0, and r²SCAN more so, tend to spread a hole or an extra electron too widely, which makes such ions too stable. An anion counts only if it holds its electron, in ωB97M-V and at its own structure, since the energy of one that doesn't depends on the basis.", "CCSD(T)": "On BHandHLYP's determinant of the same state, in x2c-QZVPPall with diffuse s to f functions (on H, x2c-TZVPPall with diffuse s and p). The empty orbitals are cut to the natural ones with fillings over about 10⁻⁴, and MP2 adds the rest. The valence is correlated, with the outer core of groups 1 to 12 and the filled d shell of groups 13 and 14. It isn't extrapolated to a complete basis.", "shared_terms": "Every method's value includes the same spin–orbit shift, from two-component X2C with Boettger's screening, in a split-valence basis, with 30% exact and 70% non-collinear Slater exchange, whose spin part is scaled where a transition metal's spin would otherwise change. In tests that scaling itself lowered a state by up to 0.14 eV (2% of an ionisation energy), and which states had it isn't recorded. The shift can also miss much of a degenerate level's lowering, which matters most in small radicals of heavy metals. Adiabatic values and thresholds are for 0 K, with the same unscaled zero-point energies. Vertical ones have none. An affinity is positive where the anion lies below the neutral.", "neutrals_whose_search_was_refined_in_PBE0-D3(BJ)_in_dft": ["TaF3", "TaF2"]}, "checks_against_measurements": ["On 24 measured vertical ionisation energies of transition metals' compounds (d⁰ and d¹⁰ halides and oxides, metallocenes and two carbonyls), ωB97M-V is off by a mean of 0.22 eV (2.3%), which passes the limit of 5% that was set beforehand, as do its trends. It had no case like this one, so this counts as unchecked.", "On 23 measured adiabatic ionisation energies of transition metals' compounds (small oxides, carbonyls, Cp compounds and three monofluorides), ωB97M-V is off by a mean of 0.22 eV (2.9%), which passes the limit of 5% that was set beforehand, as do its trends. It had no case like this one, so this counts as unchecked.", "On 36 measured adiabatic electron affinities of transition metals' compounds (mostly oxides and carbonyls, with only two halides), ωB97M-V is off by a mean of 0.20 eV (9.8%), which passes the limit of 12% that was set beforehand, as do its trends. It had no case like this one, so this counts as unchecked.", "On 14 measured vertical detachment energies (two thirds of them of metal halides' closed-shell anions), ωB97M-V is off by a mean of 0.13 eV (2.7%), but that is too few to judge. It gave no value for 1 more. Its mean signed error is -2.0%, and its largest is 0.22 eV. Its differences between related molecules are 17% off, and 5 of the 5 that are clearly not zero have the right sign. The other methods' mean errors are PBE0-D3(BJ) 11.1% on 14, r²SCAN-D4 15.0% on 14, B2GP-PLYP-D3(BJ) 5.4% on 14, CCSD(T) 1.2% on 14.", "On 16 measured thresholds of dissociative ionisation (of halomethanes, three hydrides and three carbonyls), ωB97M-V is off by a mean of 0.25 eV (2.1%), which passes the limit of 3% that was set beforehand, as do its trends. It had no case like this one, so this counts as unchecked.", "Vertical affinities and the other thresholds have no check of their own."], "check_of_the_search": "120 of these molecules, of up to 25 atoms, were drawn at random and calculated again from other starts, with twice the search. Of 63 main-group ones, 59 kept their ionisation energies and adiabatic affinity within 0.05 eV (about 0.5% of an ionisation energy), and in 1 a value changed by over 0.2 eV or only one search found the ion. Of 57 with a transition metal, 54 kept their ionisation energies and adiabatic affinity within 0.05 eV (about 0.5% of an ionisation energy), and in none a value changed by over 0.2 eV or only one search found the ion.", "check_in_a_second_code": "Psi4 1.11 repeated ωB97M-V's single points for 56 small molecules drawn at random, from its own first guess and with no search for the electronic state. Of 99 adiabatic ionisation energies and affinities, 88 agree within 0.02 eV (about 0.2% of an ionisation energy, or 1% of an affinity), and 9 differ by over 0.1 eV. In 8 of those Psi4's total energies are the higher, as they would be if it stopped in a higher state. The median difference is 0.3 meV. ", "doubts": ["Some of these results are doubtful; see the notes after them."], "ionisation": {"vertical_ionisation_energy": {"eV": {"ωB97M-V": 8.4, "PBE0-D3(BJ)": 8.23, "r²SCAN-D4": 8.09, "B2GP-PLYP-D3(BJ)": 8.29, "CCSD(T)": 8.35}, "agreement": "They agree on its sign, and span 0.31 eV (4% of ωB97M-V's).", "of_which_eV": {"spin–orbit": 0.05}}, "adiabatic_ionisation_energy": {"eV": {"ωB97M-V": 8.29, "PBE0-D3(BJ)": 8.1, "r²SCAN-D4": 7.97, "B2GP-PLYP-D3(BJ)": 8.19, "CCSD(T)": 8.27}, "agreement": "They agree on its sign, and span 0.32 eV (4% of ωB97M-V's).", "of_which_eV": {"zero-point": 0.01, "spin–orbit": 0.04}}, "the_ion's_relaxation_from_the_neutral's_structure_in_ωB97M-V_eV": -0.11, "the_orbital_that_is_emptied_in_ωB97M-V": {"percent_on": {"Ta 5d": 56, "Ta 6s": 42}, "rms_radius_Å": 1.5, "without_that_electron_it_is_a": "doublet"}}, "attachment": {"vertical_electron_affinity": {"eV": {"ωB97M-V": 0.34, "PBE0-D3(BJ)": 0.49, "r²SCAN-D4": 0.45, "B2GP-PLYP-D3(BJ)": 0.39, "CCSD(T)": 0.39}, "agreement": "They agree on its sign, and span 0.15 eV (44% of ωB97M-V's).", "of_which_eV": {"spin–orbit": 0.06}}, "adiabatic_electron_affinity": {"eV": {"ωB97M-V": 0.69, "PBE0-D3(BJ)": 0.75, "r²SCAN-D4": 0.76, "B2GP-PLYP-D3(BJ)": 0.73, "CCSD(T)": 0.76}, "agreement": "They agree on its sign, and span 0.07 eV (10% of ωB97M-V's).", "of_which_eV": {"zero-point": 0.03, "spin–orbit": -0.04}}, "anion's_vertical_detachment_energy": {"eV": {"ωB97M-V": 1.28, "PBE0-D3(BJ)": 1.28, "r²SCAN-D4": 1.16, "B2GP-PLYP-D3(BJ)": 1.35, "CCSD(T)": 1.41}, "agreement": "They agree on its sign, and span 0.25 eV (20% of ωB97M-V's).", "of_which_eV": {"spin–orbit": -0.07}}, "the_ion's_relaxation_from_the_neutral's_structure_in_ωB97M-V_eV": -0.42, "the_extra_electron's_orbital_in_the_relaxed_anion_in_ωB97M-V": {"percent_on": {"Ta 5d": 80, "Ta 6s": 9, "F 2p": 7, "beyond the free atoms' filled and partly filled shells": 5}, "rms_radius_Å": 1.4, "note": "One of the two states is a broken-symmetry singlet, which can make this orbital too local.", "without_that_electron_it_is_a": "singlet"}}, "breaking": {"a_threshold_is": "The least energy that an electron has to bring, for two parts at rest in their lowest forms. An ion can appear later than that, since no barrier or rate of breaking is calculated, and attachment happens only at the molecule's resonances, which aren't calculated either. A negative threshold means that the step gives out energy. To break a bond into neutrals or an ion pair, an electron usually has to excite the molecule first, which can take several eV more than the energy given. Only the breaks that are listed were calculated, and another, such as one within a ligand or the loss of H2 or HX, may need less.", "breaks": [{"parts": [{"species": "TaF2", "name": "tantalum difluoride", "spins": {"TaF2": "quartet", "TaF2⁺": "triplet", "TaF2⁻": "triplet"}, "in_ωB97M-V_eV": {"adiabatic ionisation energy": 7.99, "adiabatic electron affinity": 1.52}}, {"species": "F", "name": "fluorine atom", "spins": {"F": "doublet", "F⁺": "triplet", "F⁻": "singlet"}, "in_ωB97M-V_eV": {"adiabatic ionisation energy": 17.43, "adiabatic electron affinity": 3.34}}], "thresholds": [{"bond dissociation energy at 0 K": "TaF3 → TaF2 + F", "eV": {"ωB97M-V": 6.7, "PBE0-D3(BJ)": 6.32, "r²SCAN-D4": 6.47, "B2GP-PLYP-D3(BJ)": 6.61, "CCSD(T)": 6.6}, "agreement": "They agree on its sign, and span 0.38 eV (6% of ωB97M-V's).", "of_which_eV": {"zero-point": -0.07, "spin–orbit": 0.09}}, {"dissociative ionisation": "e⁻ + TaF3 → TaF2⁺ + F + 2 e⁻", "eV": {"ωB97M-V": 14.69, "PBE0-D3(BJ)": 14.42, "r²SCAN-D4": 14.5, "B2GP-PLYP-D3(BJ)": 14.64, "CCSD(T)": 14.71}, "agreement": "They agree on its sign, and span 0.29 eV (2% of ωB97M-V's).", "of_which_eV": {"zero-point": -0.06, "spin–orbit": -0.04}, "dissociation_energy_of_TaF3⁺_into_these_in_ωB97M-V_eV": 6.41}, {"dissociative ionisation": "e⁻ + TaF3 → TaF2 + F⁺ + 2 e⁻", "eV": {"ωB97M-V": 24.13, "PBE0-D3(BJ)": 23.75, "r²SCAN-D4": 24.0, "B2GP-PLYP-D3(BJ)": 23.97, "CCSD(T)": 23.92}, "agreement": "They agree on its sign, and span 0.38 eV (2% of ωB97M-V's).", "of_which_eV": {"zero-point": -0.07, "spin–orbit": 0.09}, "dissociation_energy_of_TaF3⁺_into_these_in_ωB97M-V_eV": 15.85}, {"dissociative attachment": "e⁻ + TaF3 → TaF2⁻ + F", "eV": {"ωB97M-V": 5.19, "PBE0-D3(BJ)": 5.11, "r²SCAN-D4": 5.4, "B2GP-PLYP-D3(BJ)": 5.22, "CCSD(T)": 5.14}, "agreement": "They agree on its sign, and span 0.29 eV (6% of ωB97M-V's).", "of_which_eV": {"zero-point": -0.08, "spin–orbit": 0.07}, "dissociation_energy_of_TaF3⁻_into_these_in_ωB97M-V_eV": 5.88}, {"dissociative attachment": "e⁻ + TaF3 → TaF2 + F⁻", "eV": {"ωB97M-V": 3.37, "PBE0-D3(BJ)": 3.1, "r²SCAN-D4": 3.19, "B2GP-PLYP-D3(BJ)": 3.25, "CCSD(T)": 3.25}, "agreement": "They agree on its sign, and span 0.27 eV (8% of ωB97M-V's).", "of_which_eV": {"zero-point": -0.07, "spin–orbit": 0.09}, "dissociation_energy_of_TaF3⁻_into_these_in_ωB97M-V_eV": 4.06}, {"ion pair": "e⁻ + TaF3 → TaF2⁺ + F⁻ + e⁻", "eV": {"ωB97M-V": 11.36, "PBE0-D3(BJ)": 11.2, "r²SCAN-D4": 11.21, "B2GP-PLYP-D3(BJ)": 11.29, "CCSD(T)": 11.36}, "agreement": "They agree on its sign, and span 0.16 eV (1% of ωB97M-V's).", "of_which_eV": {"zero-point": -0.06, "spin–orbit": -0.04}}]}], "notes": ["In ωB97M-V the lowest dissociative ionisation here is e⁻ + TaF3 → TaF2⁺ + F + 2 e⁻, at 14.69 eV. It's the lowest in the other methods too.", "In ωB97M-V the lowest dissociative attachment here is e⁻ + TaF3 → TaF2 + F⁻, at 3.37 eV. It's the lowest in the other methods too."]}, "structures": [{"species": "TaF3", "spin": "singlet", "spins_relaxed": ["singlet", "triplet"], "in_ωB97X-D3(BJ)": {"parts": [{"part": "Ta", "count": 1, "Hirshfeld_charge_e": 0.61}, {"part": "F", "count": 3, "distances_Å": {"Ta–F": 1.845}, "Hirshfeld_charge_e": -0.2}], "angles_degrees": {"F–Ta–F": [120]}, "zero_point_energy_eV": 0.162, "harmonic_wavenumbers_cm⁻¹": "146 160 163 712 712 713", "atoms_Å": "Ta 0.000 0.000 0.000; F 0.415 -1.795 0.108; F -1.668 0.527 -0.586; F 1.253 1.270 0.470"}}, {"species": "TaF3⁺", "spin": "doublet", "⟨S²⟩_in_ωB97M-V": 0.75, "starts_relaxed": {"by the learned potential": 18, "by DFT": 7}, "in_ωB97X-D3(BJ)": {"parts": [{"part": "Ta", "count": 1, "Hirshfeld_charge_e": 1.33, "Hirshfeld_spin": 0.98}, {"part": "F", "count": 3, "distances_Å": {"Ta–F": 1.81}, "Hirshfeld_charge_e": -0.11, "Hirshfeld_spin": 0.01}], "angles_degrees": {"F–Ta–F": [120]}, "zero_point_energy_eV": 0.17, "harmonic_wavenumbers_cm⁻¹": "39 177 178 784 784 784", "atoms_Å": "Ta 0.000 0.000 0.000; F 0.391 -1.762 0.134; F -1.624 0.522 -0.606; F 1.217 1.240 0.506"}}, {"species": "TaF3⁻", "spin": "doublet", "⟨S²⟩_in_ωB97M-V": 0.76, "spins_relaxed": ["doublet", "quartet"], "starts_relaxed": {"by the learned potential": 36, "by DFT": 14}, "in_ωB97X-D3(BJ)": {"parts": [{"part": "Ta", "count": 1, "Hirshfeld_charge_e": -0.05, "Hirshfeld_spin": 0.92}, {"part": "F", "count": 2, "distances_Å": {"Ta–F": 1.911}, "Hirshfeld_charge_e": -0.31, "Hirshfeld_spin": 0.01}, {"part": "F", "count": 1, "distances_Å": {"Ta–F": 1.941}, "Hirshfeld_charge_e": -0.33, "Hirshfeld_spin": 0.06}], "angles_degrees": {"F–Ta–F": [104, 152]}, "zero_point_energy_eV": 0.128, "harmonic_wavenumbers_cm⁻¹": "73 112 126 565 580 614", "atoms_Å": "Ta 0.000 0.000 0.000; F 0.927 -1.646 0.288; F -1.532 1.011 -0.531; F 1.294 1.356 0.505"}}], "notes_on_the_results": {"doubts": ["The methods disagree on the spin of TaF2: the doublet is lower in ωB97M-V, by up to 0.05 eV. The relaxed TaF2 is taken as the quartet in every method.", "The methods disagree on the spin of TaF2⁻: the singlet is lower in r²SCAN-D4, by up to 0.10 eV. The relaxed TaF2⁻ is taken as the triplet in every method.", "In ωB97M-V, TaF3 at the anion's structure is a mixture of spins (⟨S²⟩ is 0.51, against 0.00 for a pure singlet), and no energy is corrected for that."]}, "run_times": ["ωB97X-D3(BJ) relaxations of a neutral species, with its vibrations, and its single points in four functionals and with spin–orbit coupling, and its ions at that structure, its Hartree–Fock orbitals and its dipole in small fields, in PySCF, 3 runs (1 to 4 atoms): 14 to 429 s each on 4 vCPUs (AMD EPYC).", "CCSD(T) in a quadruple-zeta basis, in PySCF, 6 runs (4 atoms): 83 to 505 s each on 16 vCPUs (AMD EPYC, Intel Xeon).", "search over the ions' shapes, conformers and spins, with the learned potential OrbMol-v2, 2 runs (3 to 4 atoms): 21 to 24 s each on 4 vCPUs (AMD EPYC).", "ωB97X-D3(BJ) relaxations of a cation, with its vibrations, and its single points in four functionals and with spin–orbit coupling, in PySCF, 3 runs (1 to 4 atoms): 10 to 380 s each on 4 vCPUs (AMD EPYC).", "ωB97X-D3(BJ) relaxations of an anion, with its vibrations, and its single points in four functionals and with spin–orbit coupling, in PySCF, 3 runs (1 to 4 atoms): 13 to 1,131 s each on 4 vCPUs (AMD EPYC).", "CCSD(T) in a quadruple-zeta basis, in PySCF, 6 runs (3 atoms): 85 to 222 s each on 8 vCPUs (AMD EPYC, Intel Xeon).", "CCSD(T) in a quadruple-zeta basis, in PySCF, 3 runs (1 atoms): 7 to 8 s each on 4 vCPUs (AMD EPYC).", "a repeat of two charges' ωB97M-V single points, for the orbital between them, in PySCF (4 atoms): 73 s on 4 vCPUs (AMD EPYC)."]}